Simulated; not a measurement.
{"property": "energy of a planar fault", "host": "ScN", "host_structure": "rock-salt", "fault": "coherent twin boundary through the cations on (1 1 1)", "series": ["The coherent twin boundary through the cations on (1 1 1) in rock-salt crystals", "Planar faults in rock-salt ScN"], "definition": "The energy is the excess over the perfect crystal, for each unit of the fault's area. The crystal is mirrored across the boundary.", "method": "r²SCAN, with plane waves and PAW, in a periodic cell of 44 atoms with no vacuum, and two boundaries in its 57 Å. The learned potential PET-MAD relaxed 4 shaken starts, and 4 in cells doubled in the plane. r²SCAN relaxed the ideal structure, the potential's lowest and a shake of the best, with the atoms and the cell's third vector free. No atom was added or removed. The plane waves faded out smoothly about a cutoff of 510 eV, with Gaussian smearing of 0.01 eV, and energies are taken to zero width. It was relaxed on 9×9×1 k-points, and its energy is on 14×14×1. The DFT code's search for lower electronic states ran on each final structure, and included magnetic ones. HSE06, PBEsol and LDA repeated it as single points on r²SCAN's structures, at 480, 480 and 480 eV. The structures were scaled by 0.993 for PBEsol and 0.985 for LDA, which brings the pure host to that functional's own volume. HSE06 took the coarser mesh, and its energies add r²SCAN's change from that to the finer one. TASK gave band edges alone. There is no spin–orbit coupling, and no vibration or temperature. Neighbours are listed out to 2.74 Å, or to 1.22 times the nearest one's distance if that is more.", "known_errors": "Boundaries of this sort haven't been checked against measurements. Cells half as long again moved 14 faults' energies by 1.2 mJ/m² (0.5%) on average, and at most by 9 (2.5%). A search with about three times the starts changed none of 19 boundaries drawn at random.", "fault_energy_mJ_per_m2": {"r2SCAN": 957, "HSE06": 1009, "PBEsol": 875, "LDA": 890}, "agreement": "The methods agree on the sign. They span 134, or 14% of their mean size.", "band_edges": {"about": "These are one-electron levels of the repeated cell, with no exciton. Each shift is from the perfect crystal's edge, aligned by the atoms' potentials midway between faults, and a narrowing over the gap means that the bands overlap. r²SCAN looked for the edges at the crystal's valleys and along lines of the plane's zone, and the other functionals took its best k-points, which are in the cell's first two reciprocal vectors. A share is a level's within 4 Å of a fault's middle, where 32% of the atoms lie. A level that the fault binds weakly or repels depends on the faults' spacing. A shift away from the gap comes from the repetition, and a lone fault has none. Against 12 measured falls of an exciton's energy at stacking faults, HSE06's narrowing had a median error of 23% (0.03 eV). It was within 15% for six of seven faults in 4H-SiC and 78% too large for the (4,1) fault, and 31 to 52% too small in GaN, ZnO and GaAs. Other boundaries' levels weren't checked. Cells half as long again moved five narrowings by 0.02 eV (14%) on average, and more than doubled 3C-SiC's, which is polar.", "HSE06": {"perfect_gap_eV": 0.916, "narrowing_eV": 0.067, "last_filled_level": {"shift_eV": 0.032, "share_near_a_fault": 0.4, "k_in_the_plane": [0.0, 0.0]}, "first_empty_level": {"shift_eV": -0.035, "share_near_a_fault": 0.38, "k_in_the_plane": [0.5, 0.0]}}, "r2SCAN": {"perfect_gap_eV": 0.33, "narrowing_eV": 0.06, "last_filled_level": {"shift_eV": 0.034, "share_near_a_fault": 0.4, "k_in_the_plane": [0.0, 0.0]}, "first_empty_level": {"shift_eV": -0.027, "share_near_a_fault": 0.36, "k_in_the_plane": [0.5, 0.0]}}, "TASK": {"perfect_gap_eV": 0.745, "narrowing_eV": 0.061, "last_filled_level": {"shift_eV": 0.04, "share_near_a_fault": 0.42, "k_in_the_plane": [0.0, 0.0]}, "first_empty_level": {"shift_eV": -0.021, "share_near_a_fault": 0.35, "k_in_the_plane": [0.5, 0.0]}}, "agreement_on_the_narrowing": "The methods agree on the sign. They span 0.007, or 11% of their mean size."}, "at_the_fault_r2SCAN": {"energy_for_each_cell_of_the_plane_meV": 523.0, "area_of_that_cell_ang2": 8.76, "on_the_coarser_mesh_mJ_per_m2": 956, "expansion_along_the_normal_ang": 0.091, "nearest_inequivalent_atoms": [{"element": "Sc", "height_ang": -5.24, "neighbours_ang": "6 N at 2.249", "bader_charge_e": 1.88}, {"element": "N", "height_ang": -3.94, "neighbours_ang": "6 Sc at 2.249", "bader_charge_e": -1.88}, {"element": "Sc", "height_ang": -2.64, "neighbours_ang": "3 N at 2.242, 3 N at 2.249", "bader_charge_e": 1.88}, {"element": "N", "height_ang": -1.36, "neighbours_ang": "3 Sc at 2.242, 3 Sc at 2.283, 1 N at 2.713", "bader_charge_e": -1.87}, {"element": "Sc", "height_ang": 0.0, "neighbours_ang": "6 N at 2.283", "bader_charge_e": 1.85}]}, "starts_on_the_coarser_mesh_r2SCAN": [{"start": "the ideal structure", "atoms": 44, "energy_mJ_per_m2": 956, "sideways_move_from_the_ideal_ang": 0.0, "ended": "as the one given"}, {"start": "the potential's lowest", "atoms": 44, "energy_mJ_per_m2": 956, "sideways_move_from_the_ideal_ang": 0.0}, {"start": "a shake of the best", "atoms": 44, "energy_mJ_per_m2": 956, "sideways_move_from_the_ideal_ang": 0.0}], "perfect_crystal_r2SCAN": {"space_group": "Fm-3m (225)", "unstrained_cell_to_which_the_indices_refer": {"a_ang": 4.498, "b_ang": 4.498, "c_ang": 4.498, "alpha": 90.0, "beta": 90.0, "gamma": 90.0}, "bulk_modulus_at_fixed_shape_and_sites_GPa": 213, "unstrained_gap_eV": 0.33, "atoms": [{"element": "N", "neighbours_ang": "6 Sc at 2.249", "bader_charge_e": -1.88}, {"element": "Sc", "neighbours_ang": "6 N at 2.249", "bader_charge_e": 1.88}]}, "structure_r2SCAN": {"space_group": "P6_3/mmc (194)", "cell_ang": [[3.18, 0.0, 0.0], [1.59, 2.754, 0.0], [0.0, 0.0, 57.312]], "atoms_ang": ["N 3.180 1.836 -0.076", "Sc 0.000 0.000 1.223", "N 1.590 0.918 2.521", "Sc 3.180 1.836 3.819", "N 0.000 0.000 5.118", "Sc 1.590 0.918 6.416", "N 3.180 1.836 7.715", "Sc 0.000 0.000 9.013", "N 1.590 0.918 10.311", "Sc 3.180 1.836 11.609", "N 0.000 0.000 12.896", "Sc 1.590 0.918 14.252", "N 0.000 0.000 15.608", "Sc 3.180 1.836 16.895", "N 1.590 0.918 18.193", "Sc 0.000 0.000 19.491", "N 3.180 1.836 20.790", "Sc 1.590 0.918 22.088", "N 0.000 0.000 23.386", "Sc 3.180 1.836 24.685", "N 1.590 0.918 25.983", "Sc 0.000 0.000 27.282", "N 3.180 1.836 28.580", "Sc 1.590 0.918 29.878", "N 0.000 0.000 31.177", "Sc 3.180 1.836 32.475", "N 1.590 0.918 33.774", "Sc 0.000 0.000 35.072", "N 3.180 1.836 36.370", "Sc 1.590 0.918 37.669", "N 0.000 0.000 38.967", "Sc 3.180 1.836 40.265", "N 1.590 0.918 41.552", "Sc 0.000 0.000 42.908", "N 1.590 0.918 44.264", "Sc 3.180 1.836 45.550", "N 0.000 0.000 46.849", "Sc 1.590 0.918 48.147", "N 3.180 1.836 49.445", "Sc 0.000 0.000 50.744", "N 1.590 0.918 52.042", "Sc 3.180 1.836 53.341", "N 0.000 0.000 54.639", "Sc 1.590 0.918 55.937"]}, "run_times": ["r²SCAN relaxation of the perfect crystal, in the DFT code (2 atoms): 12 s on 8 vCPUs (AMD EPYC).", "a search of a boundary's structures on the learned potential PET-MAD (44 atoms): 40 s on 16 vCPUs (AMD EPYC).", "r²SCAN relaxation of a fault, with single points of it and of the perfect crystal, in the DFT code (44 atoms): 1,178 s on 16 vCPUs (AMD EPYC).", "HSE06 single points on r²SCAN's structures, in the DFT code (44 atoms): 4,102 s on 16 vCPUs (Intel Xeon Platinum 8259CL).", "PBEsol search for the perfect crystal's volume, in the DFT code (2 atoms): 7 s on 8 vCPUs (AMD EPYC 9755).", "PBEsol single points on r²SCAN's structures, in the DFT code (44 atoms): 620 s on 16 vCPUs (AMD EPYC 9755).", "LDA search for the perfect crystal's volume, in the DFT code (2 atoms): 6 s on 8 vCPUs (AMD EPYC 9755).", "LDA single points on r²SCAN's structures, in the DFT code (44 atoms): 485 s on 16 vCPUs (AMD EPYC 9755).", "TASK single points on r²SCAN's structures, in the DFT code (44 atoms): 1,526 s on 16 vCPUs (Intel Xeon Platinum 8488C)."]}